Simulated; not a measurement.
{"formula": "CuBS2", "space_group": "I-42d", "property": "point defect", "of": {"defect": "interstitial Cu"}, "method": {"name": "HSE06 supercell at one k-point, with the atoms held where r²SCAN left them after a search in PBEsol, and corrected for its size", "program": "VASP 6.6.1, with our DFT code for the band gap and the permittivities, and pydefect 0.10.1 for the correction", "known_error": "This sort of defect wasn't checked systematically, but donors' levels deeper than 0.1 eV were 0.3 eV from measured ones on average, and anion vacancies' 0.5 eV."}, "notes": ["Charges from +3 to −1 were calculated, in a supercell of 64 atoms whose images lie 10.0 Å apart. There, at one mean-value k-point, away from Γ, VASP relaxed nine defect structures with PBEsol, and then, with r²SCAN, the best at each charge that the defect held. A relaxation stops, often at its first step in the second functional, once it is predicted to gain under 4 meV more in the first or 8 meV in the second, and that gain is counted. One that runs out of steps may have up to 50 meV left. The size correction (after Kumagai and Oba) uses a static permittivity of 9.0 to 9.2 by axis.", "Where Cu has a partly filled d or f shell, its levels are less sure, since its structures and spins are r²SCAN's, and a hybrid too can misplace such a shell.", "Only its likeliest places were calculated, so a lower one may have been missed. Only the nearest neighbours are listed, so longer bonds may be left out.", "The remaining notes are on the crystal's structure and ground state.", "r²SCAN puts Cu's and Ag's filled d levels too high, so such a compound's gap is typically 0.6 to 1.1 eV too narrow, and can close."], "caution": "Some of these results are doubtful; see the notes after them.", "structure": {"cell": {"a": 4.988, "c": 9.042}, "sites": [["Cu", "4a", 0, 0, 0], ["B", "4b", 0, 0, 0.5], ["S", "8d", 0.303, 0.25, 0.125]], "relaxed_in": "r²SCAN", "starting_structure": "a calculated one from the Materials Project"}, "values": {"host_band_gap_eV": 2.77, "stable_charges": [1, -1], "transition_levels": [{"charges": "+1/-1", "above_valence_band_eV": 2.22, "below_conduction_band_eV": 0.55}]}, "ground_state": {"method": "r²SCAN", "program": "our DFT code", "energy_above_hull_meV_per_atom": 0, "magnetic_order": "none"}, "notes_on_the_results": {"notes": ["VASP then ran HSE06 on three of the defect's structures and on the perfect cell, with the atoms held. Those are the states that were stable in r²SCAN or might become so, and the hybrid hasn't tested any other charge. The valence-band top is the perfect cell's highest level, moved by r²SCAN's step from its k-point to the true top, and the gap of 2.8 eV is HSE06's by our DFT code.", "As the Fermi level rises through the gap, the defect's charge goes from +1 to −1. (+1/−1) lies 2.22 eV above the valence-band top and 0.55 eV below the conduction-band bottom. It takes more than one electron at once (negative U), and there the charge 0 lies 0.21 eV higher.", "Counting from the valence-band top, the study from r²SCAN's energies, in the same gap, has (+1/−1) at 2.18 eV.", "At a charge of +1, it has 2 B at 2.22 Å, 2 Cu at 2.30 Å and 5 S at 2.33 to 2.58 Å. At a charge of −1, it has 1 B at 1.97 Å, 2 S at 2.06 to 2.25 Å and 2 Cu at 2.34 to 2.40 Å, and one Cu atom has moved 1.2 Å away from it.", "HSE06 often makes so wide a gap too narrow, by a few tenths of an eV or, in the widest, by over 2 eV, so levels may lie further from one edge or both than is given, and one just inside the true gap may be missed."]}, "run_times": {"this_property": ["Our DFT code, r²SCAN single point (8 atoms, 75 k-points): 4 s on 4 vCPUs (AMD EPYC).", "Our DFT code, HSE06 single point with band energies (8 atoms, 75 k-points, bands at 2 k-points): 20 s on 16 vCPUs (AMD EPYC).", "Our DFT code, r²SCAN single point with band energies (8 atoms, 6×6×6 k-mesh, bands at 4 k-points): 6 s on 4 vCPUs (AMD EPYC).", "Our DFT code, r²SCAN DFPT Γ-point phonons, permittivity and Born charges with their ground state (8 atoms, 128 k-points, 128-point k-mesh for the density and further k-points of its own for the field's response): 12 s on 16 vCPUs (AMD EPYC).", "pydefect, finite-size charge corrections, 11 runs: 2 to 3 s each on 4 vCPUs, summing to 29 s.", "Its runs, timed or not, include those on the perfect crystal, and the semilocal search for the defect's structures."]}}